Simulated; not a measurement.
{"formula": "Ag2In2SiS6", "space_group": "Cc", "property": "surface energy and band edges", "of": {"face": "(2 0 -1)", "terminations": ["Ag, with S at 0.20 Å, half a plane of S at 0.62 Å and S at 0.77 Å beneath it as cut", "half a plane of S, with S at 1.64 Å, Si at 1.90 Å, AgIn at 2.25 Å, InS at 2.66 Å, S at 2.93 Å and 2 S at 3.05 Å beneath it as cut"]}, "method": {"name": "r²SCAN on a slab", "program": "dft"}, "notes": ["The cut isn't flat, but goes round some atoms.", "The cut breaks 4.7 In–S (2.48 to 2.53 Å) and 3.6 Ag–S (2.58 to 2.68 Å) bonds per nm², for the two new faces together.", "The slab's two sides differ, so its energy and stress are their means, and any pair of numbers is in the order of the terminations.", "The slab is bare and stoichiometric. A learned potential (PET-OMat) chose its cut and starting positions, from which r²SCAN relaxed it, with its middle held.", "The remaining notes are on the crystal's structure and ground state.", "r²SCAN puts Cu's and Ag's filled d levels too high, so such a compound's gap is typically 0.6 to 1.1 eV too narrow, and can close."], "caution": "Some of these results are doubtful; see the notes after them.", "values": {"mean_surface_energy_J_per_m2": null, "ionisation_energy_eV": null, "electron_affinity_eV": null}, "structure": {"cell": {"a": 12.247, "b": 7.209, "c": 12.225, "beta": 109.39}, "sites": [["Ag", "4a", 0, 0.0871, 0], ["Ag", "4a", 0.1998, 0.2908, 0.6515], ["In", "4a", 0.019, 0.4055, 0.3023], ["In", "4a", 0.3388, 0.0616, 0.0001], ["Si", "4a", 0.2722, 0.2327, 0.2445], ["S", "4a", 0.0087, 0.2633, 0.4838], ["S", "4a", 0.2021, 0.2564, 0.0613], ["S", "4a", 0.2011, 0.003, 0.7994], ["S", "4a", 0.2231, 0.474, 0.3183], ["S", "4a", 0.393, 0.2293, 0.6156], ["S", "4a", 0.4551, 0.2401, 0.2957]], "relaxed_in": "r²SCAN", "starting_structure": "a calculated one from the Materials Project", "slab": {"atoms": 44, "thickness_A": 12.1, "surface_cell": {"a": 7.21, "b": 12.26, "gamma": 72.9}}}, "ground_state": {"method": "r²SCAN", "program": "dft", "energy_above_hull_meV_per_atom": 0, "magnetic_order": "none"}, "notes_on_the_results": {"notes": ["More than 3.5 Å below the face, neighbouring atoms move 0.5 Å against each other as the slab relaxes, so it may no longer be a piece of this crystal. So its figures are unreliable, and none is given as a value."], "on_the_method": {"known_error": "None applies, since it gives no value."}}, "run_times": {"this_property": ["The learned potential PET-OMat, first guess at the structure, which DFT may not use (22 atoms): 8 s on 4 vCPUs (Intel Xeon).", "The learned potential PET-OMat, screening and relaxations of candidate slabs, 5 runs (at most 128 atoms): from 1.8 min (1 face) to 8.4 min (14 faces) on 16 vCPUs (AMD EPYC), summing to 19 min.", "r²SCAN single point, 29 runs: from 21 s (44 atoms, 6 k-points, cell with vacuum) to 11 min (88 atoms, 40 k-points, cell with vacuum) on 16 vCPUs (AMD EPYC), summing to 75 min.", "r²SCAN single point, 6 runs: from 32 s (22 atoms, 3×3×3 k-mesh) to 46 s (22 atoms, 28 k-points) on 4 vCPUs (AMD EPYC), summing to 4.1 min.", "r²SCAN relaxation in a fixed cell, 5 runs (cell with vacuum): from 57 s (44 atoms, 6 k-points, 8 steps) to 2.7 min (110 atoms, 4 k-points, 8 steps) on 16 vCPUs (AMD EPYC), summing to 7.3 min.", "r²SCAN single point with band energies, 2 runs (cell with vacuum): 2.8 min (66 atoms, 12 k-points, bands at 17 k-points) and 4.3 min (110 atoms, 4 k-points, bands at 14 k-points) on 16 vCPUs (AMD EPYC).", "r²SCAN single point with band energies, 2 runs (22 atoms, bands at 1 k-point): 27 s (18 k-points) and 37 s (32 k-points) on 4 vCPUs (AMD EPYC).", "HSE06 single point (22 atoms, 32 k-points): 32 s on 32 vCPUs (AMD EPYC).", "HSE06 single point, 2 runs (cell with vacuum): 3.9 min (66 atoms, 1 k-point) and 34 min (44 atoms, 6 k-points) on 16 vCPUs (AMD EPYC).", "Together these used 40 vCPU-hours.", "These runs were for 8 cuts of its faces together."]}}